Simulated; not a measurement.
{"formula": "MgHgTe2", "space_group": "R3m", "property": "dielectric response", "method": {"name": "r²SCAN perturbation theory for the field, and r²SCAN+rVV10 finite displacements for the vibrations, at 0 K", "program": "dft", "known_error": "In our tests against measurements, in r²SCAN, electronic permittivities of main-group and closed-shell compounds were typically 4% too high (65 crystals), and static ones under 20 were 4% off (85, mostly measured at room temperature)."}, "notes": ["In our tests on crystals that have gaps under 1.5 eV and no Pb or Bi, the electronic permittivity was up to 40% off.", "The indices and the reflectance, at normal incidence, hold well below the gap and above the vibrations, and the polarisability is by Clausius and Mossotti's relation. A single permittivity is a mean over directions, and the single index and the reflectance follow from the mean electronic permittivity. The principal indices are listed lowest first, and the birefringence is their spread.", "Tensors have x along a and y in the plane of a and b, and a Born tensor is that of the atom at its site's listed position, with a row for each direction of the field. An element's sites are numbered in the structure's order.", "The listed frequencies are harmonic, at Γ and transverse, with each degenerate set given once. Stability away from Γ wasn't calculated.", "The static permittivity is for a cell that keeps its shape, so it leaves out any part from a piezoelectric strain.", "The remaining notes are on the crystal's structure and ground state.", "The ground state's two gaps alone don't show whether spin–orbit coupling has inverted the bands.", "Without spin–orbit coupling, a narrow gap in r²SCAN+rVV10 of a compound of Sb, Te, Hg or Tl can be too wide as well as too narrow.", "With spin–orbit coupling a gap in r²SCAN+rVV10 is usually too narrow, unless the bands are inverted, so it needn't be nearer the real one than the gap without."], "caution": "Some of these results are doubtful; see the notes after them.", "values": {"static_permittivity": 13.3, "electronic_permittivity": 8.44, "ionic_permittivity": 4.84, "refractive_index": 2.9, "principal_refractive_indices": [2.76, 2.975, 2.975], "birefringence": 0.215, "reflectance_below_the_gap": 0.238, "electronic_polarisability_Å3_per_formula_unit": 23.2, "static_permittivity_tensor": [[14.2, 0, 0], [0, 14.2, 0], [0, 0, 11.4]], "electronic_permittivity_tensor": [[8.85, 0, 0], [0, 8.85, 0], [0, 0, 7.61]], "born_charges_e": [{"site": "Mg", "mean": 1.95, "tensor": [[1.81, 0, 0], [0, 1.81, 0], [0, 0, 2.23]]}, {"site": "Hg", "mean": 2.74, "tensor": [[2.93, 0, 0], [0, 2.93, 0], [0, 0, 2.36]]}, {"site": "Te1", "mean": -2.09, "tensor": [[-1.97, 0, 0], [0, -1.97, 0], [0, 0, -2.34]]}, {"site": "Te2", "mean": -2.6, "tensor": [[-2.77, 0, 0], [0, -2.77, 0], [0, 0, -2.25]]}], "infrared_active_frequencies_cm-1": [26, 96, 114, 127, 247, 248], "permittivity_that_each_adds": [1.13, 0.55, 1.79, 0.23, 0.48, 0.65], "other_optical_frequencies_cm-1": [], "highest_polar_longitudinal_frequency_cm-1": 271}, "structure": {"cell": {"a": 4.598, "c": 22.305}, "sites": [["Mg", "3a", 0, 0, 0], ["Hg", "3a", 0, 0, 0.4982], ["Te", "3a", 0, 0, 0.371], ["Te", "3a", 0, 0, 0.8747]], "relaxed_in": "r²SCAN+rVV10", "starting_structure": "a calculated one from the Alexandria database"}, "ground_state": {"method": "r²SCAN+rVV10", "program": "dft", "energy_above_hull_meV_per_atom": 11, "magnetic_order": "none"}, "notes_on_the_results": {"notes": ["The least direct gap is only 0.63 eV in r²SCAN, whose gaps are usually too narrow, so the electronic permittivity and the figures that follow from it may be too large. In our tests r²SCAN's ε∞ was 7% above measurement in GaAs, but 29% in Cu₂O, whose band edge has d states.", "Of the 4.84 that the ions add to the mean permittivity, 1.79 comes from the vibration at 114 cm⁻¹ (kinetic energy 68% Te and 32% Hg), 1.13 from that at 26 cm⁻¹ (62% Te, 27% Hg and 11% Mg) and 0.65 from that at 248 cm⁻¹ (84% Mg and 16% Te). The polar vibrations' mean frequency, weighted by what each adds and taken over inverse squares, is 50 cm⁻¹.", "The lowest optical vibration's kinetic energy is 62% Te, 27% Hg and 11% Mg, and the highest one's 84% Mg and 16% Te.", "Spin–orbit coupling may invert the bands, and these values, which leave it out, could then be far off."]}, "run_times": {"this_property": ["r²SCAN+rVV10 finite-difference Γ-point phonons with their ground state (4 atoms, 256 k-points): 15 s on 16 vCPUs (AMD EPYC).", "r²SCAN DFPT permittivity and Born charges with their ground state (4 atoms, 256 k-points, 256-point k-mesh for the density and further k-points of its own for the field's response): 35 s on 16 vCPUs (AMD EPYC).", "Together these used 13 vCPU-minutes."]}}